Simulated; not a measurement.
{"formula": "La2AgGaS5", "space_group": "Cmc2_1", "property": "large polarons", "method": {"name": "r²SCAN, by Fröhlich's model and Feynman's solution of it, from the band masses, the Born charges and the vibrations at Γ", "program": "dft", "known_error": "In our tests on six simple semiconductors and halides, the electrons' coupling lay within 20% of the value that follows from measurements in five (listed by Devreese, arXiv:cond-mat/0004497) and was half of it in CuCl (whose measured phonon we took from memory), and holes, edges of d or f bands and compounds of Pb, Bi or Po weren't tested."}, "notes": ["Masses are in electron masses, at the polar phonons' energy from each band edge, and α is the Fröhlich coupling. The model leaves out short-range forces, which can trap a carrier whatever its α.", "Here k is in the reciprocal vectors of the cell that is given.", "The remaining notes are on the crystal's structure and ground state.", "r²SCAN puts Cu's and Ag's filled d levels too high, so such a compound's gap is typically 0.6 to 1.1 eV too narrow, and can close."], "caution": "Some of these results are doubtful; see the notes after them.", "values": {"electron_frohlich_coupling": 1.61, "electron_polaron_binding_meV": 51, "electron_polaron_mass_m_e": 0.87, "hole_frohlich_coupling": null, "hole_polaron_binding_meV": null, "hole_polaron_mass_m_e": null, "mean_longitudinal_polar_phonon_meV": 31}, "structure": {"cell": {"a": 3.954, "b": 17.635, "c": 11.471}, "sites": [["Ag", "4a", 0, 0.2261, 0], ["La", "4a", 0, 0.1215, 0.34], ["La", "4a", 0, 0.128, 0.7231], ["Ga", "4a", 0, 0.4341, 0.5735], ["S", "4a", 0, 0.0409, 0.9701], ["S", "4a", 0, 0.2916, 0.3473], ["S", "4a", 0, 0.3194, 0.6642], ["S", "4a", 0, 0.3674, 0.0266], ["S", "4a", 0, 0.4982, 0.7475]], "relaxed_in": "r²SCAN", "starting_structure": "a calculated one from the Alexandria database"}, "ground_state": {"method": "r²SCAN", "program": "dft", "energy_above_hull_meV_per_atom": 42, "magnetic_order": "none"}, "notes_on_the_results": {"notes": ["ε∞ is 7.34 and ε₀ is 18.9, and 1/ε∞ − 1/ε₀, as a mean over directions, is 0.0833. The longitudinal polar modes that screen most lie between 17 and 43 meV.", "Electrons, at Γ: the conductivity mass is 0.56, and α uses ⟨√m⟩² = 0.80. Summed over the polar modes, α is 1.61, and with a mean phonon of 31 meV the length √(ħ/2mω) is 12.5 Å. The polaron is bound by 50.6 meV, and its mass is 0.87. With the band's anisotropy, the coupling is taken to add to the polaron's mass as α = 2.29 would in a round band. By direction and band, the masses run from about 0.22 to 2.6 or more, so one mass stands for them only roughly. At 0.37 Å⁻¹ from this edge the band is still within 0.05 eV of it, where even the heaviest fitted mass would put it 0.20 eV away. So the band is flatter along that way than the model takes it to be, or has another valley there, and these carriers' values are rough.", "Holes, at a point near k = (0, 1, 0.44): the conductivity mass is 1.3, and α uses ⟨√m⟩² = 1.6, over 2 bands. Summed over the polar modes, α is 2.20, and with a mean phonon of 31 meV the length √(ħ/2mω) is 8.8 Å. The polaron is bound by 71.2 meV, and its mass is 2.4. With the band's anisotropy, the coupling is taken to add to the polaron's mass as α = 2.77 would in a round band. The bands' mixing, which is left out, would make the polaron heavier. By direction and band, the masses run from about 0.58 to 4.0 or more, so one mass stands for them only roughly. None of these numbers for the holes counts as a value, since in r²SCAN another valley at a point near k = (0.22, 1, 0), or a flat stretch of the band, lies within 0.05 eV of their edge, and the model leaves that out."]}, "run_times": {"this_property": ["r²SCAN DFPT Γ-point phonons, permittivity and Born charges with their ground state (18 atoms, 40 k-points, further k-points of its own for the field's response): 89 s on 16 vCPUs (AMD EPYC).", "r²SCAN single point with band energies, 2 runs (18 atoms, 24 k-points): 17 s (bands at 56 k-points) and 89 s (bands at 106 k-points) on 16 vCPUs.", "r²SCAN single point with band energies, 2 runs (18 atoms, 24 k-points): 19 s (bands at 1 k-point) and 31 s (bands at 10 k-points) on 4 vCPUs (Intel Xeon).", "Together these used 55 vCPU-minutes."]}}